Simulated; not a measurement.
{"material": "amorphous Ge₁₇Se₈₃", "nominal_atomic_percent": {"Ge": 17.0, "Se": 83.0}, "how_its_cells_were_made": "A learned potential (a NEP) cooled 6 melts of about 100 atoms (starting temperature 1200 K) at 0.7 K/ps, under 0.3 GPa, and another, PET-MAD, annealed them. VASP, in r²SCAN+rVV10 without spin, then relaxed each glass's atoms and volume at 0 K. The melts were cooled under a load, which was chosen to bring six trial glasses near their measured densities. So fast a quench leaves more disorder than a real glass has, and the composition may really crystallise or unmix.", "cell": "Number 5 of 6. One cell's values scatter about the glass's.", "atoms_in_the_cell": {"Ge": 17, "Se": 83}, "structure": {"method": "A learned potential's quench, last relaxed in r²SCAN+rVV10 by our DFT code.", "cubic_cell_side_angstrom": 14.562, "positions_angstrom": {"Ge": [[0.44, 8.02, 2.15], [3.27, 1.92, 1.17], [13.92, 4.03, 6.63], [12.59, 4.59, 9.77], [2.75, 9.97, 8.22], [5.33, 0.2, 3.57], [14.36, 10.61, 6.86], [0.17, 5.45, 14.52], [9.74, 9.94, 10.6], [12.11, 1.13, 1.97], [11.79, 0.15, 12.9], [13.35, 13.97, 5.87], [5.75, 1.82, 6.59], [4.85, 7.42, 9.23], [10.15, 12.98, 0.75], [5.56, 3.2, 14.14], [9.47, 8.75, 13.44]], "Se": [[2.08, 10.26, 0.4], [11.14, 9.38, 0.45], [8.27, 7.47, 8.47], [11.22, 0.45, 6.25], [6.03, 6.82, 5.91], [1.77, 7.16, 0.37], [1.99, 10.57, 11.75], [9.75, 10.8, 1.7], [9.33, 5.61, 2.78], [10.41, 7.81, 11.44], [8.27, 5.38, 13.14], [13.15, 0.08, 10.92], [6.29, 13.14, 2.12], [11.11, 9.47, 6.37], [4.2, 2.5, 8.28], [14.2, 0.04, 2.51], [2.14, 11.69, 9.72], [5.21, 6.59, 3.74], [5.09, 12.26, 12.94], [4.23, 10.17, 12.41], [11.6, 5.87, 8.01], [14.09, 9.14, 8.74], [0.03, 3.64, 8.89], [13.49, 12.76, 3.83], [8.02, 1.69, 7.25], [1.51, 7.92, 8.32], [9.58, 14.46, 12.0], [7.91, 3.58, 14.55], [8.98, 6.66, 4.92], [8.5, 10.7, 12.5], [6.99, 11.48, 3.7], [3.95, 0.37, 9.2], [6.35, 12.75, 10.93], [8.51, 14.24, 14.06], [6.9, 6.91, 10.33], [11.52, 11.4, 10.05], [6.71, 2.1, 3.28], [10.29, 14.37, 2.68], [12.05, 3.01, 3.45], [1.74, 8.16, 4.13], [4.83, 6.13, 12.42], [2.72, 12.47, 0.88], [9.5, 8.95, 4.79], [1.28, 13.71, 14.11], [1.01, 2.03, 0.39], [0.64, 2.67, 5.18], [4.25, 6.08, 7.37], [5.95, 0.4, 10.57], [5.44, 3.35, 4.8], [8.38, 3.91, 7.93], [9.71, 3.42, 3.44], [4.98, 0.91, 14.41], [3.2, 6.91, 10.9], [4.62, 8.72, 2.89], [11.54, 3.96, 6.63], [0.7, 0.7, 6.44], [3.05, 0.74, 3.21], [8.95, 3.82, 10.2], [14.22, 6.22, 5.83], [7.75, 7.38, 14.38], [6.75, 9.6, 2.33], [4.05, 4.18, 1.14], [5.07, 9.66, 8.44], [10.08, 13.03, 6.76], [5.39, 14.13, 5.85], [9.99, 12.97, 9.12], [0.57, 1.21, 11.56], [13.62, 12.63, 7.8], [0.53, 3.91, 1.72], [12.55, 6.38, 0.21], [11.06, 2.81, 10.35], [14.51, 10.24, 1.51], [12.0, 2.05, 14.31], [2.26, 14.25, 11.95], [2.05, 10.96, 6.16], [13.35, 6.1, 11.5], [5.0, 3.81, 11.92], [1.74, 5.9, 4.68], [12.14, 12.72, 14.11], [13.09, 9.78, 5.03], [8.47, 9.81, 8.57], [13.07, 6.67, 2.52], [0.51, 4.67, 12.31]]}}, "density": {"method": "The volume that VASP's r²SCAN+rVV10 gave after the learned potential's quench.", "known_error": "It was about 4% under the measured density in 32 chalcogenide glasses and films.", "g_per_cm3": 4.19}, "thermal_conductivity": {"method": "Calculated by the harmonic theory of Allen and Feldman, in r²SCAN+rVV10 without spin, by our plane-wave PAW DFT code. That relaxed the cell's atoms again at its volume, to 0.003 eV/Å, and found its force constants by perturbation theory, at 300 eV and Γ. They were interpolated to 4×4×4 wavevectors, with the long-ranged forces of the Born charges. A mode's diffusivity sums its couplings to the others by the heat flux, and we gave that sum's delta function a Gaussian's standard deviation of 0.37 meV, which is four spacings of the lower half of the modes. The modes have Bose–Einstein statistics, and the structure is frozen at every temperature. Anharmonicity, the long free paths of sound waves, any electrons' heat and a film's interfaces are left out.", "known_error": "It usually reads low, and it failed its check on changes. For about 35 chalcogenide glasses and films at room temperature, it gave a median of about 0.75 of the measured value, and 0.6 to 1.15 for eight in ten. Most bulk selenides read about 0.7, as did Ge₂Sb₂Te₅, the best-measured film, while one laboratory's films and two Te-rich glasses mostly read high. It followed the changes among bulk Ge–Ga–Se glasses, but among like tellurides it did worse than assuming none. Other temperatures are unchecked, and many such glasses soften or crystallise below 600 K.", "at_300_k_w_per_m_k": 0.136, "along_x_y_and_z_at_300_k_w_per_m_k": [0.115, 0.148, 0.145], "by_temperature_w_per_m_k": {"100 K": 0.124, "150 K": 0.13, "200 K": 0.133, "250 K": 0.135, "300 K": 0.136, "400 K": 0.137, "500 K": 0.137, "600 K": 0.137}}, "dielectric_response": {"method": "Perturbation theory in r²SCAN+rVV10 by our DFT code, on one shifted k-point, with the ions' part from the harmonic modes at Γ. One soft mode can dominate that part in a cell.", "known_error": "These weren't checked against measurements, and defect levels in a quenched cell's gap can inflate them. In 99 chalcogenide cells the electronic constant was a median 6% above that of a method in VASP, and the static one 9%. In this cell, the program warned that the k-points may be too few for this response.", "electronic_dielectric_constant": 6.77, "static_dielectric_constant": 8.51, "mean_born_charges_e": {"Ge": 2.38, "Se": -0.49}}, "run_times": ["r²SCAN+rVV10 relaxation, perturbation theory with a field and Allen–Feldman sums in our DFT code (100 atoms): 1,155 s on 16 vCPUs (AMD EPYC)."]}